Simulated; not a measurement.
{"material": "CoSn₂ on β-Ga₂O₃(001)", "family": "contacts to zinc oxide and gallium oxide", "design": {"semiconductor": "beta-Ga2O3", "face": "(001)", "contact": "CoSn2"}, "name": "CoSn₂ on β-Ga₂O₃(001)", "semiconductor": "beta-Ga2O3", "semiconductor_face": "(001)", "contact": "CoSn2", "contact_structure": "relaxed from COD 1524261", "contact_space_group": "I4/mcm", "spin": "none, so any magnetic order is left out", "terminating_element": null, "segregated_element": null, "method": "Periodic cells of alternating semiconductor and contact, each with two interfaces and its own orientation of the contact, which takes the strain. The learned potential PET-MAD chose each cell's endings and arrangement. The DFT code then relaxed all but the semiconductor's middle in r²SCAN (PAW, 480 eV). A barrier joins r²SCAN's Fermi level to the bulk's HSE06 band edges through the electrostatic potential in that middle. It and the interface energy are means of the cell's two interfaces. The interface energy is against the bulk semiconductor and the strained contact, whose strain energy is the learned potential's, at the chemical potentials given, and against the pure element for any added atoms. A relaxation has settled once its forces are under 0.12 eV/Å and the next step promises under 0.03 eV, or once they are under 0.35 eV/Å and two steps have gained under 0.03 eV.", "check_against_measurements": {"summary": "This method failed its comparison with measurements on such contacts. Against published electron barriers of 28 contacts on ZnO and β-Ga₂O₃, it was 0.57 eV off (root mean square), and 0.28 eV too low on average. The difference between two contacts was 0.75 eV off, which is worse than the 0.25 eV of predicting none, as it makes barriers vary with the metal far more than measured ones do. Compounds and interface energies are unchecked. That comparison came before the search was made to favour stoichiometric faces, and a rerun of most of its cases was still worse than predicting none. The calculated gaps of ZnO and β-Ga₂O₃ are only 2.50 and 4.19 eV, against a measured 3.35 (as quoted in Allen's thesis, University of Canterbury, 2008) and 4.88 (as quoted by Mock et al., Physical Review B 96, 245205, 2017), so hole barriers are probably too low. So these values are this method's, and aren't known to be a real contact's.", "properties": {}}, "notes": ["every interface is clean and at 0 K; the search lets the outer 3 to 4 Å of each crystal mix, which for a reactive metal can take up most or all of the contact, as that may be only 11 Å thick", "the search is short and can miss the lowest arrangement, and the barriers have no image lowering or band bending", "the k-mesh is shifted to leave out the zone's centre, so states at a band's very edge aren't sampled; a negative barrier means that the Fermi level lies in the band, and its size is rough"], "caution": "Some of these results are doubtful; see the notes after them.", "electron_barrier_eV": 0.53, "hole_barrier_eV": 3.65, "hse06_band_gap_eV": 4.19, "interface_energy_J_per_m2": -0.04, "values_are": "means over the cells", "cells_without_a_result": 0, "barrier_standard_error_eV": 0.14, "barrier_standard_error_is": "from the 0.27 eV by which such a contact's cells usually scatter", "chemical_potentials_against_the_elements_eV": {"Ga": -2.62, "O": -1.73, "Co": 0.03, "Sn": 0.03}, "cells": [{"contact_face": "(101)", "contact_strains_percent": [0.2, -5.7], "area_angstrom2": 74.5, "formula": "Co20Ga64O106Sn46", "electron_barrier_eV": 0.57, "hole_barrier_eV": 3.62, "interface_energy_J_per_m2": -0.13, "rough_electron_barriers_at_the_semiconductors_upper_and_lower_faces_from_the_field_in_its_middle_eV": [0.49, 0.64], "k_mesh": [4, 2, 1], "largest_force_eV_per_angstrom": 0.035, "relaxation_settled": true, "thickest_mixed_layer_angstrom": 1.4, "contact_atoms": 66, "contact_atoms_over_3.6_angstrom_from_the_semiconductors": 46, "structure_from_the_learned_potential": {"lattice_angstrom": [[1.519, 6.128, 0.0], [-12.153, 0.0, 0.0], [0.269, 0.903, 41.238]], "species": ["Sn", "Sn", "Sn", "Co", "Co", "Co", "Sn", "Sn", "Sn", "O", "Sn", "Sn", "Sn", "Sn", "O", "O", "O", "O", "O", "O", "O", "O", "Ga", "Ga", "Ga", "O", "O", "Ga", "O", "O", "Ga", "Ga", "Ga", "Ga", "O", "O", "O", "O", "O", "O", "O", "O", "Ga", "Ga", "Ga", "Ga", "O", "O", "O", "O", "Ga", "Ga", "Ga", "Ga", "O", "O", "O", "O", "O", "O", "O", "O", "Ga", "Ga", "Ga", "Ga", "O", "O", "O", "O", "Ga", "Ga", "Ga", "Ga", "O", "O", "O", "O", "O", "O", "O", "O", "Ga", "Ga", "Ga", "Ga", "O", "O", "O", "O", "Ga", "Ga", "Ga", "Ga", "O", "O", "O", "O", "O", "O", "O", "O", "Ga", "Ga", "Ga", "Ga", "O", "O", "O", "O", "Ga", "Ga", "Ga", "Ga", "O", "O", "O", "O", "O", "O", "O", "O", "Ga", "Ga", "Ga", "Ga", "O", "O", "O", "O", "Ga", "Ga", "Ga", "Ga", "O", "O", "O", "O", "O", "O", "O", "O", "Ga", "Ga", "Ga", "Ga", "O", "O", "O", "O", "Ga", "Ga", "Ga", "Ga", "O", "O", "O", "O", "O", "O", "O", "O", "Ga", "Ga", "Ga", "Ga", "O", "O", "Ga", "O", "O", "Ga", "Ga", "Ga", "O", "O", "O", "O", "O", "O", "O", "O", "Sn", "Sn", "Sn", "Sn", "Sn", "Sn", "O", "Co", "Co", "Sn", "Sn", "Sn", "Co", "Co", "Co", "Sn", "Sn", "Sn", "Sn", "Sn", "Sn", "Co", "Co", "Co", "Sn", "Sn", "Sn", "Sn", "Sn", "Sn", "Co", "Co", "Co", "Sn", "Sn", "Sn", "Sn", "Sn", "Sn", "Co", "Co", "Co", "Sn", "Sn", "Sn", "Sn", "Sn", "Sn", "Co", "Co", "Co", "Sn", "Sn", "Sn"], "cartesian_positions_angstrom": [[-8.668, 0.188, -15.211], [-4.048, 2.185, -15.204], [0.66, 4.347, -15.208], [-9.429, 2.585, -15.105], [-2.145, 0.358, -15.034], [-5.198, 4.524, -14.838], [-2.656, 5.047, -14.439], [-7.213, 2.938, -14.021], [-10.888, 2.198, -13.184], [-6.476, 1.38, -12.831], [-1.475, 1.232, -12.722], [-9.223, 5.252, -12.521], [-5.568, 5.356, -12.469], [-4.516, 1.666, -12.285], [-1.608, 3.198, -12.131], [-7.512, 4.096, -11.947], [-10.53, 3.803, -11.826], [-4.633, 3.713, -11.63], [-1.51, 0.278, -10.853], [-4.621, 0.26, -10.739], [-10.632, 0.03, -10.674], [-7.535, -0.026, -10.655], [-1.527, 3.314, -10.3], [-7.577, 3.368, -10.198], [-10.601, 3.298, -10.042], [-9.059, 2.296, -9.988], [0.017, 2.341, -9.909], [-4.556, 3.341, -9.83], [-6.107, 2.35, -9.822], [-3.039, 2.328, -9.811], [-3.028, 0.412, -9.582], [-0.017, 0.45, -9.559], [-9.099, 0.402, -9.531], [-6.078, 0.468, -9.454], [-1.515, 4.678, -9.008], [-7.596, 4.661, -8.841], [-10.647, 4.694, -8.847], [-4.534, 4.74, -8.71], [-1.519, 0.588, -8.157], [-10.629, 0.62, -8.139], [-7.612, 0.622, -8.113], [-4.54, 0.62, -8.101], [0.011, 4.838, -7.441], [-9.119, 4.864, -7.42], [-3.036, 4.876, -7.369], [-6.087, 4.877, -7.36], [-9.127, 2.941, -7.169], [-0.004, 2.927, -7.16], [-6.06, 2.95, -7.114], [-3.039, 2.953, -7.119], [-1.523, 1.934, -6.829], [-7.6, 1.974, -6.806], [-10.637, 1.94, -6.802], [-4.548, 1.944, -6.774], [-4.56, 5.256, -6.236], [-1.5, 5.196, -6.293], [-10.637, 5.207, -6.276], [-7.612, 5.22, -6.264], [-7.598, 1.498, -5.045], [-4.554, 1.468, -5.023], [-1.521, 1.484, -5.053], [-10.634, 1.484, -5.039], [-4.557, 4.751, -4.484], [-1.519, 4.751, -4.484], [-10.634, 4.751, -4.484], [-7.596, 4.751, -4.484], [-6.076, 3.757, -4.196], [-3.038, 3.757, -4.196], [0.0, 3.757, -4.196], [-9.115, 3.757, -4.196], [-6.076, 1.848, -3.866], [-3.038, 1.848, -3.866], [0.0, 1.848, -3.866], [-9.115, 1.848, -3.866], [-4.557, 6.085, -3.178], [-1.519, 6.085, -3.178], [-10.634, 6.085, -3.178], [-7.596, 6.085, -3.178], [-7.596, 2.013, -2.462], [-4.557, 2.013, -2.462], [-1.519, 2.013, -2.462], [-10.634, 2.013, -2.462], [-7.596, 0.123, -1.775], [-4.557, 0.123, -1.775], [-1.519, 0.123, -1.775], [-10.634, 0.123, -1.775], [-6.076, 4.341, -1.445], [-3.038, 4.341, -1.445], [0.0, 4.341, -1.445], [-9.115, 4.341, -1.445], [-7.596, 3.348, -1.156], [-4.557, 3.348, -1.156], [-1.519, 3.348, -1.156], [-10.634, 3.348, -1.156], [-6.076, 0.476, -0.616], [-3.038, 0.476, -0.616], [0.0, 0.476, -0.616], [-9.115, 0.476, -0.616], [-7.596, 2.88, 0.616], [-4.557, 2.88, 0.616], [-1.519, 2.88, 0.616], [-10.634, 2.88, 0.616], [-6.076, 0.008, 1.156], [-3.038, 0.008, 1.156], [0.0, 0.008, 1.156], [-9.115, 0.008, 1.156], [-6.076, 5.143, 1.445], [-3.038, 5.143, 1.445], [0.0, 5.143, 1.445], [-9.115, 5.143, 1.445], [-6.076, 3.233, 1.775], [-3.038, 3.233, 1.775], [0.0, 3.233, 1.775], [-9.115, 3.233, 1.775], [-6.076, 1.343, 2.462], [-3.038, 1.343, 2.462], [0.0, 1.343, 2.462], [-9.115, 1.343, 2.462], [-7.596, 3.399, 3.178], [-4.557, 3.399, 3.178], [-1.519, 3.399, 3.178], [-10.634, 3.399, 3.178], [-7.596, 1.509, 3.866], [-4.557, 1.509, 3.866], [-1.519, 1.509, 3.866], [-10.634, 1.509, 3.866], [-6.076, 5.727, 4.196], [-3.038, 5.727, 4.196], [0.0, 5.727, 4.196], [-9.115, 5.727, 4.196], [-7.596, 4.734, 4.484], [-4.557, 4.734, 4.484], [-1.519, 4.734, 4.484], [-10.634, 4.734, 4.484], [-6.078, 1.869, 5.052], [-3.041, 1.875, 5.029], [0.006, 1.877, 5.031], [-9.116, 1.877, 5.035], [-7.58, 4.261, 6.267], [-4.556, 4.294, 6.289], [-1.526, 4.287, 6.265], [-10.642, 4.282, 6.273], [-3.052, 1.397, 6.78], [0.022, 1.395, 6.781], [-9.112, 1.412, 6.793], [-6.086, 1.424, 6.825], [-10.621, 0.399, 7.134], [-1.513, 0.451, 7.144], [-4.57, 0.435, 7.168], [-7.601, 0.428, 7.18], [-9.112, 4.599, 7.393], [-0.009, 4.667, 7.402], [-3.039, 4.655, 7.421], [-6.066, 4.627, 7.428], [-3.066, 2.732, 8.09], [-0.006, 2.738, 8.091], [-9.116, 2.735, 8.118], [-6.059, 2.738, 8.173], [-1.506, 4.829, 8.773], [-7.578, 4.786, 8.815], [-10.668, 4.811, 8.857], [-4.578, 4.811, 8.922], [-1.538, 2.86, 9.353], [-10.696, 2.946, 9.526], [-7.55, 2.922, 9.544], [-4.485, 2.913, 9.614], [-10.683, 1.054, 9.859], [-7.598, 1.036, 9.999], [-9.152, 0.081, 9.962], [-1.558, 0.979, 10.003], [-4.54, 0.97, 10.072], [1.504, 6.148, 10.154], [-1.527, 6.04, 10.18], [-4.569, 6.112, 10.247], [-2.898, 3.368, 10.615], [-9.148, 3.31, 10.611], [-0.124, 3.195, 10.68], [-6.002, 3.156, 10.795], [-7.713, 5.588, 11.71], [-10.534, 5.599, 11.951], [-1.392, 5.441, 11.958], [-4.795, 5.925, 12.134], [-1.429, 3.346, 12.232], [-9.066, 4.158, 12.421], [-5.742, 2.514, 12.758], [-8.205, 0.551, 13.08], [0.088, 6.082, 13.328], [-3.966, 4.713, 13.642], [0.094, 4.029, 13.674], [-3.162, 2.377, 13.7], [-7.909, 2.737, 14.028], [-11.282, 2.646, 15.049], [-6.848, 4.739, 15.299], [-3.965, 0.794, 15.441], [-1.298, 1.143, 15.571], [-9.03, 3.282, 16.012], [-4.353, 5.316, 16.006], [-2.397, 3.456, 16.012], [-6.998, 1.526, 16.065], [-10.004, 5.583, 16.076], [-0.464, 5.238, 17.402], [-9.605, 1.198, 17.533], [-4.997, 3.195, 17.5], [-2.95, 1.518, 17.872], [-10.637, 3.678, 18.029], [-6.056, 5.686, 17.901], [-0.442, 2.011, 18.116], [-8.059, 4.086, 18.272], [-3.472, 6.08, 18.311], [-2.539, 3.636, 19.656], [-10.195, 5.734, 19.646], [-7.12, 1.636, 19.63], [-4.57, 2.043, 19.954], [-0.049, 4.099, 20.095], [-9.141, 0.007, 19.996], [-2.543, 0.395, 20.336], [-10.177, 2.448, 20.355], [-5.572, 4.481, 20.33], [-0.638, 2.103, 21.806], [-8.211, 4.122, 21.743], [-5.177, 0.046, 21.81], [-1.651, 4.528, 22.173], [-10.732, 0.424, 22.067], [-6.144, 2.467, 22.048], [0.904, 4.911, 22.5], [-8.208, 0.866, 22.455], [-3.646, 2.916, 22.532], [-2.745, 0.452, 23.888], [-10.362, 2.503, 24.013], [-5.782, 4.558, 23.965], [-3.246, 5.007, 24.249], [-0.208, 0.863, 24.05], [-7.765, 2.922, 24.017], [-1.078, 3.327, 24.808], [-8.71, 5.465, 24.555], [-5.782, 1.339, 24.652]]}, "structure_relaxed_in_r2scan": {"lattice_angstrom": [[1.519, 6.128, 0.0], [-12.153, 0.0, 0.0], [0.328, 0.867, 41.338]], "species": ["Sn", "Sn", "Sn", "Co", "Co", "Co", "Sn", "Sn", "Sn", "O", "Sn", "Sn", "Sn", "Sn", "O", "O", "O", "O", "O", "O", "O", "O", "Ga", "Ga", "Ga", "O", "O", "Ga", "O", "O", "Ga", "Ga", "Ga", "Ga", "O", "O", "O", "O", "O", "O", "O", "O", "Ga", "Ga", "Ga", "Ga", "O", "O", "O", "O", "Ga", "Ga", "Ga", "Ga", "O", "O", "O", "O", "O", "O", "O", "O", "Ga", "Ga", "Ga", "Ga", "O", "O", "O", "O", "Ga", "Ga", "Ga", "Ga", "O", "O", "O", "O", "O", "O", "O", "O", "Ga", "Ga", "Ga", "Ga", "O", "O", "O", "O", "Ga", "Ga", "Ga", "Ga", "O", "O", "O", "O", "O", "O", "O", "O", "Ga", "Ga", "Ga", "Ga", "O", "O", "O", "O", "Ga", "Ga", "Ga", "Ga", "O", "O", "O", "O", "O", "O", "O", "O", "Ga", "Ga", "Ga", "Ga", "O", "O", "O", "O", "Ga", "Ga", "Ga", "Ga", "O", "O", "O", "O", "O", "O", "O", "O", "Ga", "Ga", "Ga", "Ga", "O", "O", "O", "O", "Ga", "Ga", "Ga", "Ga", "O", "O", "O", "O", "O", "O", "O", "O", "Ga", "Ga", "Ga", "Ga", "O", "O", "Ga", "O", "O", "Ga", "Ga", "Ga", "O", "O", "O", "O", "O", "O", "O", "O", "Sn", "Sn", "Sn", "Sn", "Sn", "Sn", "O", "Co", "Co", "Sn", "Sn", "Sn", "Co", "Co", "Co", "Sn", "Sn", "Sn", "Sn", "Sn", "Sn", "Co", "Co", "Co", "Sn", "Sn", "Sn", "Sn", "Sn", "Sn", "Co", "Co", "Co", "Sn", "Sn", "Sn", "Sn", "Sn", "Sn", "Co", "Co", "Co", "Sn", "Sn", "Sn", "Sn", "Sn", "Sn", "Co", "Co", "Co", "Sn", "Sn", "Sn"], "cartesian_positions_angstrom": [[-8.73, 0.202, -15.225], [-4.1, 2.227, -15.321], [0.584, 4.383, -15.256], [-9.454, 2.594, -15.117], [-2.222, 0.383, -15.075], [-5.251, 4.534, -14.86], [-2.76, 5.075, -14.633], [-7.227, 2.954, -14.05], [-10.887, 2.24, -13.205], [-6.465, 1.402, -12.823], [-1.508, 1.23, -12.751], [-9.206, 5.267, -12.528], [-5.554, 5.368, -12.492], [-4.494, 1.684, -12.32], [-1.571, 3.172, -12.088], [-7.508, 4.115, -11.916], [-10.521, 3.828, -11.813], [-4.627, 3.734, -11.615], [-1.503, 0.289, -10.829], [-4.615, 0.284, -10.716], [-10.624, 0.045, -10.656], [-7.527, -0.006, -10.655], [-1.517, 3.303, -10.277], [-7.569, 3.375, -10.2], [-10.598, 3.306, -10.05], [-9.052, 2.309, -9.952], [0.029, 2.354, -9.831], [-4.55, 3.346, -9.837], [-6.106, 2.368, -9.774], [-3.031, 2.345, -9.751], [-3.023, 0.421, -9.597], [-0.009, 0.456, -9.569], [-9.09, 0.409, -9.552], [-6.072, 0.477, -9.468], [-1.509, 4.686, -8.972], [-7.588, 4.669, -8.821], [-10.64, 4.697, -8.83], [-4.532, 4.743, -8.698], [-1.515, 0.593, -8.135], [-10.622, 0.624, -8.118], [-7.607, 0.628, -8.101], [-4.542, 0.625, -8.076], [0.01, 4.85, -7.45], [-9.115, 4.879, -7.429], [-3.032, 4.891, -7.379], [-6.085, 4.888, -7.373], [-9.124, 2.957, -7.127], [-0.004, 2.946, -7.103], [-6.06, 2.967, -7.067], [-3.035, 2.97, -7.067], [-1.522, 1.941, -6.831], [-7.597, 1.982, -6.812], [-10.636, 1.95, -6.808], [-4.546, 1.956, -6.777], [-4.56, 5.258, -6.224], [-1.5, 5.201, -6.276], [-10.634, 5.208, -6.263], [-7.607, 5.222, -6.25], [-7.599, 1.512, -5.033], [-4.553, 1.486, -5.011], [-1.52, 1.497, -5.038], [-10.633, 1.501, -5.028], [-4.557, 4.751, -4.484], [-1.519, 4.751, -4.484], [-10.634, 4.751, -4.484], [-7.596, 4.751, -4.484], [-6.076, 3.757, -4.196], [-3.038, 3.757, -4.196], [0.0, 3.757, -4.196], [-9.115, 3.757, -4.196], [-6.076, 1.848, -3.866], [-3.038, 1.848, -3.866], [0.0, 1.848, -3.866], [-9.115, 1.848, -3.866], [-4.557, 6.085, -3.178], [-1.519, 6.085, -3.178], [-10.634, 6.085, -3.178], [-7.596, 6.085, -3.178], [-7.596, 2.013, -2.462], [-4.557, 2.013, -2.462], [-1.519, 2.013, -2.462], [-10.634, 2.013, -2.462], [-7.596, 0.123, -1.775], [-4.557, 0.123, -1.775], [-1.519, 0.123, -1.775], [-10.634, 0.123, -1.775], [-6.076, 4.341, -1.445], [-3.038, 4.341, -1.445], [0.0, 4.341, -1.445], [-9.115, 4.341, -1.445], [-7.596, 3.348, -1.156], [-4.557, 3.348, -1.156], [-1.519, 3.348, -1.156], [-10.634, 3.348, -1.156], [-6.076, 0.476, -0.616], [-3.038, 0.476, -0.616], [0.0, 0.476, -0.616], [-9.115, 0.476, -0.616], [-7.596, 2.88, 0.616], [-4.557, 2.88, 0.616], [-1.519, 2.88, 0.616], [-10.634, 2.88, 0.616], [-6.076, 0.008, 1.156], [-3.038, 0.008, 1.156], [0.0, 0.008, 1.156], [-9.115, 0.008, 1.156], [-6.076, 5.143, 1.445], [-3.038, 5.143, 1.445], [0.0, 5.143, 1.445], [-9.115, 5.143, 1.445], [-6.076, 3.233, 1.775], [-3.038, 3.233, 1.775], [0.0, 3.233, 1.775], [-9.115, 3.233, 1.775], [-6.076, 1.343, 2.462], [-3.038, 1.343, 2.462], [0.0, 1.343, 2.462], [-9.115, 1.343, 2.462], [-7.596, 3.399, 3.178], [-4.557, 3.399, 3.178], [-1.519, 3.399, 3.178], [-10.634, 3.399, 3.178], [-7.596, 1.509, 3.866], [-4.557, 1.509, 3.866], [-1.519, 1.509, 3.866], [-10.634, 1.509, 3.866], [-6.076, 5.727, 4.196], [-3.038, 5.727, 4.196], [0.0, 5.727, 4.196], [-9.115, 5.727, 4.196], [-7.596, 4.734, 4.484], [-4.557, 4.734, 4.484], [-1.519, 4.734, 4.484], [-10.634, 4.734, 4.484], [-6.077, 1.856, 5.037], [-3.041, 1.861, 5.017], [0.004, 1.863, 5.019], [-9.116, 1.86, 5.025], [-7.583, 4.258, 6.254], [-4.557, 4.289, 6.274], [-1.527, 4.28, 6.251], [-10.642, 4.279, 6.261], [-3.053, 1.387, 6.781], [0.02, 1.383, 6.783], [-9.114, 1.402, 6.799], [-6.09, 1.416, 6.825], [-10.624, 0.384, 7.095], [-1.516, 0.43, 7.095], [-4.573, 0.42, 7.121], [-7.601, 0.409, 7.126], [-9.111, 4.587, 7.408], [-0.009, 4.651, 7.408], [-3.043, 4.643, 7.43], [-6.067, 4.614, 7.437], [-3.06, 2.725, 8.072], [-0.007, 2.732, 8.072], [-9.121, 2.731, 8.102], [-6.066, 2.736, 8.146], [-1.508, 4.822, 8.756], [-7.581, 4.782, 8.803], [-10.665, 4.802, 8.842], [-4.574, 4.808, 8.899], [-1.536, 2.848, 9.354], [-10.692, 2.934, 9.539], [-7.543, 2.913, 9.562], [-4.491, 2.906, 9.621], [-10.68, 1.038, 9.822], [-7.598, 1.019, 9.924], [-9.148, 0.069, 9.986], [-1.554, 0.96, 9.934], [-4.542, 0.957, 10.01], [1.508, 6.143, 10.158], [-1.528, 6.042, 10.174], [-4.574, 6.111, 10.248], [-2.902, 3.347, 10.592], [-9.145, 3.295, 10.606], [-0.124, 3.171, 10.662], [-6.007, 3.128, 10.773], [-7.724, 5.587, 11.716], [-10.538, 5.601, 11.942], [-1.38, 5.435, 11.925], [-4.776, 5.968, 12.124], [-1.425, 3.343, 12.245], [-9.068, 4.142, 12.438], [-5.717, 2.395, 12.763], [-8.276, 0.531, 13.182], [0.076, 6.08, 13.333], [-3.991, 4.685, 13.642], [0.104, 4.014, 13.629], [-3.166, 2.358, 13.689], [-7.866, 2.731, 14.014], [-11.346, 2.678, 15.143], [-6.821, 4.715, 15.312], [-3.941, 0.797, 15.464], [-1.316, 1.12, 15.546], [-9.029, 3.295, 15.953], [-4.326, 5.306, 15.983], [-2.392, 3.443, 16.01], [-6.975, 1.531, 16.078], [-10.012, 5.598, 16.084], [-0.467, 5.255, 17.397], [-9.609, 1.217, 17.509], [-4.983, 3.199, 17.519], [-2.944, 1.537, 17.895], [-10.653, 3.694, 18.012], [-6.075, 5.684, 17.835], [-0.449, 2.038, 18.142], [-8.084, 4.094, 18.239], [-3.477, 6.086, 18.307], [-2.525, 3.646, 19.689], [-10.19, 5.731, 19.669], [-7.125, 1.644, 19.642], [-4.574, 2.055, 19.968], [-0.022, 4.075, 20.148], [-9.139, 0.02, 20.021], [-2.524, 0.407, 20.334], [-10.165, 2.448, 20.343], [-5.587, 4.487, 20.324], [-0.617, 2.103, 21.862], [-8.223, 4.108, 21.772], [-5.184, 0.053, 21.802], [-1.646, 4.559, 22.135], [-10.726, 0.411, 22.113], [-6.142, 2.478, 22.07], [0.918, 4.898, 22.538], [-8.212, 0.852, 22.481], [-3.638, 2.911, 22.539], [-2.725, 0.449, 23.893], [-10.324, 2.455, 24.117], [-5.775, 4.548, 24.017], [-3.227, 4.986, 24.213], [-0.195, 0.848, 24.106], [-7.758, 2.903, 24.022], [-1.044, 3.304, 24.856], [-8.706, 5.422, 24.625], [-5.809, 1.319, 24.672]]}}, {"contact_face": "(101)", "contact_strains_percent": [-1.8, -3.7], "area_angstrom2": 74.5, "formula": "Co20Ga64O106Sn42", "electron_barrier_eV": 0.48, "hole_barrier_eV": 3.71, "interface_energy_J_per_m2": 0.05, "rough_electron_barriers_at_the_semiconductors_upper_and_lower_faces_from_the_field_in_its_middle_eV": [0.55, 0.41], "k_mesh": [4, 2, 1], "largest_force_eV_per_angstrom": 0.066, "relaxation_settled": true, "thickest_mixed_layer_angstrom": 0.3, "contact_atoms": 62, "contact_atoms_over_3.6_angstrom_from_the_semiconductors": 41, "structure_from_the_learned_potential": {"lattice_angstrom": [[6.077, 0.0, 0.0], [3.038, 12.256, 0.0], [0.909, 1.198, 39.679]], "species": ["Sn", "Co", "Co", "Sn", "Sn", "Co", "Sn", "Sn", "Sn", "Co", "Co", "Co", "Sn", "Sn", "O", "Sn", "Sn", "Sn", "Sn", "O", "O", "O", "O", "O", "O", "O", "O", "Ga", "Ga", "Ga", "Ga", "O", "O", "O", "O", "Ga", "Ga", "Ga", "Ga", "O", "O", "O", "O", "O", "O", "O", "O", "Ga", "Ga", "Ga", "Ga", "O", "O", "O", "O", "Ga", "Ga", "Ga", "Ga", "O", "O", "O", "O", "O", "O", "O", "O", "Ga", "Ga", "Ga", "Ga", "O", "O", "O", "O", "Ga", "Ga", "Ga", "Ga", "O", "O", "O", "O", "O", "O", "O", "O", "Ga", "Ga", "Ga", "Ga", "O", "O", "O", "O", "Ga", "Ga", "Ga", "Ga", "O", "O", "O", "O", "O", "O", "O", "O", "Ga", "Ga", "Ga", "Ga", "O", "O", "O", "O", "Ga", "Ga", "Ga", "Ga", "O", "O", "O", "O", "O", "O", "O", "O", "Ga", "Ga", "Ga", "Ga", "O", "O", "O", "O", "Ga", "Ga", "Ga", "Ga", "O", "O", "O", "O", "O", "O", "O", "O", "Ga", "Ga", "Ga", "Ga", "O", "O", "O", "O", "Ga", "Ga", "Ga", "Ga", "O", "O", "O", "O", "O", "O", "O", "O", "Ga", "Ga", "Ga", "Ga", "O", "O", "O", "Ga", "O", "Ga", "Ga", "Ga", "O", "O", "O", "O", "O", "O", "O", "O", "Sn", "Sn", "Sn", "O", "Sn", "Sn", "Co", "Sn", "Co", "Sn", "Sn", "Sn", "Co", "Sn", "Co", "Co", "Sn", "Sn", "Sn", "Sn", "Sn", "Co", "Co", "Co", "Sn", "Sn", "Sn", "Sn", "Sn", "Sn", "Co", "Co", "Co", "Sn", "Sn", "Sn", "Sn", "Sn", "Sn", "Co", "Co", "Co", "Sn", "Sn", "Sn"], "cartesian_positions_angstrom": [[3.375, 1.353, -15.905], [8.396, 12.012, -16.011], [5.55, 8.012, -15.96], [3.531, 9.507, -15.841], [6.524, 5.488, -15.787], [2.314, 3.719, -15.676], [3.463, 6.019, -15.435], [6.5, 10.46, -15.45], [6.395, 1.97, -15.066], [4.492, 11.865, -15.034], [5.243, 6.865, -13.991], [8.574, 10.625, -13.842], [6.91, 8.554, -13.32], [2.898, 3.375, -13.25], [3.018, 1.426, -12.76], [4.768, 0.443, -12.69], [4.702, 11.42, -12.565], [3.434, 7.553, -12.472], [5.924, 5.255, -12.395], [3.271, 9.816, -11.991], [1.415, 3.975, -11.896], [4.448, 3.864, -11.89], [6.106, 10.027, -11.906], [3.096, 6.39, -10.75], [4.532, 12.202, -10.7], [4.567, 0.096, -10.672], [6.092, 6.134, -10.592], [1.478, 3.351, -10.12], [3.046, 9.544, -10.141], [4.5, 3.305, -10.096], [6.084, 9.501, -10.125], [6.048, 2.324, -9.989], [7.608, 8.495, -9.985], [2.974, 2.32, -9.936], [4.565, 8.484, -9.946], [3.02, 0.42, -9.544], [7.642, 6.582, -9.536], [6.067, 0.432, -9.501], [4.565, 6.577, -9.469], [1.554, 4.686, -8.847], [4.53, 4.663, -8.839], [6.08, 10.812, -8.824], [3.025, 10.808, -8.817], [1.508, 0.616, -8.153], [4.55, 0.622, -8.124], [3.04, 6.748, -8.124], [6.082, 6.748, -8.116], [6.083, 4.855, -7.409], [3.04, 4.836, -7.406], [7.587, 10.984, -7.401], [4.555, 10.976, -7.402], [6.082, 2.929, -7.179], [7.591, 9.062, -7.153], [4.556, 9.06, -7.151], [3.04, 2.92, -7.15], [1.52, 1.941, -6.808], [4.562, 1.946, -6.798], [3.033, 8.081, -6.797], [6.075, 8.076, -6.792], [6.069, 11.348, -6.268], [4.561, 5.201, -6.275], [3.036, 11.343, -6.27], [1.522, 5.203, -6.274], [3.037, 7.609, -5.04], [1.517, 1.482, -5.046], [6.076, 7.608, -5.036], [4.56, 1.484, -5.039], [6.076, 10.878, -4.484], [4.557, 4.751, -4.484], [3.038, 10.878, -4.484], [1.519, 4.751, -4.484], [3.038, 3.757, -4.196], [4.557, 9.885, -4.196], [6.076, 3.757, -4.196], [7.596, 9.885, -4.196], [3.038, 1.848, -3.866], [4.557, 7.976, -3.866], [6.076, 1.848, -3.866], [7.596, 7.976, -3.866], [6.076, 12.213, -3.178], [4.557, 6.085, -3.178], [3.038, 12.213, -3.178], [1.519, 6.085, -3.178], [3.038, 8.141, -2.462], [1.519, 2.013, -2.462], [6.076, 8.141, -2.462], [4.557, 2.013, -2.462], [3.038, 6.251, -1.775], [1.519, 0.123, -1.775], [6.076, 6.251, -1.775], [4.557, 0.123, -1.775], [3.038, 4.341, -1.445], [4.557, 10.469, -1.445], [6.076, 4.341, -1.445], [7.596, 10.469, -1.445], [3.038, 9.476, -1.156], [1.519, 3.348, -1.156], [6.076, 9.476, -1.156], [4.557, 3.348, -1.156], [3.038, 0.476, -0.616], [4.557, 6.604, -0.616], [6.076, 0.476, -0.616], [7.596, 6.604, -0.616], [3.038, 9.008, 0.616], [1.519, 2.88, 0.616], [6.076, 9.008, 0.616], [4.557, 2.88, 0.616], [3.038, 0.008, 1.156], [4.557, 6.136, 1.156], [6.076, 0.008, 1.156], [7.596, 6.136, 1.156], [3.038, 5.143, 1.445], [4.557, 11.271, 1.445], [6.076, 5.143, 1.445], [7.596, 11.271, 1.445], [3.038, 3.233, 1.775], [4.557, 9.361, 1.775], [6.076, 3.233, 1.775], [7.596, 9.361, 1.775], [3.038, 1.343, 2.462], [4.557, 7.471, 2.462], [6.076, 1.343, 2.462], [7.596, 7.471, 2.462], [3.038, 9.527, 3.178], [1.519, 3.399, 3.178], [6.076, 9.527, 3.178], [4.557, 3.399, 3.178], [3.038, 7.636, 3.866], [1.519, 1.509, 3.866], [6.076, 7.636, 3.866], [4.557, 1.509, 3.866], [3.038, 5.727, 4.196], [4.557, 11.855, 4.196], [6.076, 5.727, 4.196], [7.596, 11.855, 4.196], [3.038, 10.861, 4.484], [1.519, 4.734, 4.484], [6.076, 10.861, 4.484], [4.557, 4.734, 4.484], [3.039, 1.876, 5.042], [4.562, 8.003, 5.04], [6.075, 1.88, 5.034], [7.593, 7.999, 5.049], [3.03, 10.395, 6.275], [1.52, 4.283, 6.273], [6.072, 10.408, 6.277], [4.564, 4.286, 6.273], [6.075, 1.408, 6.786], [3.037, 1.395, 6.794], [4.565, 7.539, 6.798], [7.6, 7.543, 6.813], [3.044, 6.561, 7.141], [1.513, 0.423, 7.142], [4.56, 0.42, 7.16], [6.083, 6.565, 7.205], [3.04, 4.651, 7.395], [6.086, 4.642, 7.407], [7.591, 10.756, 7.412], [4.547, 10.759, 7.41], [6.081, 2.739, 8.108], [3.044, 2.738, 8.114], [4.558, 8.857, 8.13], [7.572, 8.87, 8.151], [4.551, 4.808, 8.812], [3.056, 10.915, 8.845], [1.54, 4.8, 8.849], [6.037, 10.954, 8.843], [4.585, 2.898, 9.458], [1.574, 2.925, 9.498], [6.051, 9.065, 9.487], [3.022, 9.033, 9.576], [1.509, 1.045, 9.918], [4.553, 1.014, 9.934], [2.944, 7.12, 9.928], [9.116, 12.282, 10.08], [6.05, 7.098, 10.137], [4.453, 6.078, 10.118], [3.016, 0.036, 10.126], [1.5, 6.037, 10.246], [6.1, 3.339, 10.601], [7.547, 9.52, 10.67], [3.154, 3.239, 10.694], [4.561, 9.198, 10.736], [3.001, 11.764, 11.869], [5.982, 11.78, 11.933], [1.619, 5.309, 11.96], [4.468, 5.938, 11.984], [5.204, 7.923, 12.324], [6.404, 3.805, 12.503], [7.543, 10.47, 12.501], [1.628, 2.104, 12.734], [3.408, 3.138, 12.741], [1.394, 0.08, 13.264], [3.106, 5.51, 13.405], [2.105, 7.875, 13.892], [5.154, 3.82, 14.535], [4.302, 1.341, 15.111], [7.207, 5.362, 15.186], [4.426, 9.535, 15.189], [3.391, 11.982, 15.588], [4.37, 6.247, 15.566], [3.12, 3.808, 15.734], [6.43, 7.889, 15.816], [1.166, 2.196, 15.744], [7.451, 10.315, 15.867], [2.391, 7.763, 17.33], [5.364, 11.906, 17.264], [5.196, 3.78, 17.28], [6.315, 6.148, 17.729], [3.332, 10.257, 17.702], [3.255, 2.077, 17.69], [5.334, 8.586, 18.043], [5.313, 0.459, 17.941], [2.23, 4.544, 18.022], [4.304, 6.048, 19.471], [7.377, 10.152, 19.384], [1.222, 2.021, 19.333], [6.317, 4.428, 19.756], [3.319, 8.486, 19.803], [3.272, 0.362, 19.734], [7.364, 6.828, 20.167], [4.318, 10.936, 20.082], [4.242, 2.796, 20.12], [5.362, 8.413, 21.514], [5.297, 0.248, 21.409], [2.237, 4.279, 21.64], [3.327, 6.716, 21.881], [6.354, 10.874, 21.738], [6.257, 2.689, 21.751], [8.476, 9.197, 22.245], [2.209, 1.024, 22.091], [5.366, 5.065, 22.324]]}, "structure_relaxed_in_r2scan": {"lattice_angstrom": [[6.077, 0.0, 0.0], [3.038, 12.256, 0.0], [0.895, 1.197, 39.708]], "species": ["Sn", "Co", "Co", "Sn", "Sn", "Co", "Sn", "Sn", "Sn", "Co", "Co", "Co", "Sn", "Sn", "O", "Sn", "Sn", "Sn", "Sn", "O", "O", "O", "O", "O", "O", "O", "O", "Ga", "Ga", "Ga", "Ga", "O", "O", "O", "O", "Ga", "Ga", "Ga", "Ga", "O", "O", "O", "O", "O", "O", "O", "O", "Ga", "Ga", "Ga", "Ga", "O", "O", "O", "O", "Ga", "Ga", "Ga", "Ga", "O", "O", "O", "O", "O", "O", "O", "O", "Ga", "Ga", "Ga", "Ga", "O", "O", "O", "O", "Ga", "Ga", "Ga", "Ga", "O", "O", "O", "O", "O", "O", "O", "O", "Ga", "Ga", "Ga", "Ga", "O", "O", "O", "O", "Ga", "Ga", "Ga", "Ga", "O", "O", "O", "O", "O", "O", "O", "O", "Ga", "Ga", "Ga", "Ga", "O", "O", "O", "O", "Ga", "Ga", "Ga", "Ga", "O", "O", "O", "O", "O", "O", "O", "O", "Ga", "Ga", "Ga", "Ga", "O", "O", "O", "O", "Ga", "Ga", "Ga", "Ga", "O", "O", "O", "O", "O", "O", "O", "O", "Ga", "Ga", "Ga", "Ga", "O", "O", "O", "O", "Ga", "Ga", "Ga", "Ga", "O", "O", "O", "O", "O", "O", "O", "O", "Ga", "Ga", "Ga", "Ga", "O", "O", "O", "Ga", "O", "Ga", "Ga", "Ga", "O", "O", "O", "O", "O", "O", "O", "O", "Sn", "Sn", "Sn", "O", "Sn", "Sn", "Co", "Sn", "Co", "Sn", "Sn", "Sn", "Co", "Sn", "Co", "Co", "Sn", "Sn", "Sn", "Sn", "Sn", "Co", "Co", "Co", "Sn", "Sn", "Sn", "Sn", "Sn", "Sn", "Co", "Co", "Co", "Sn", "Sn", "Sn", "Sn", "Sn", "Sn", "Co", "Co", "Co", "Sn", "Sn", "Sn"], "cartesian_positions_angstrom": [[3.373, 1.349, -15.954], [8.408, 12.007, -15.996], [5.609, 8.1, -15.858], [3.543, 9.545, -15.84], [6.498, 5.515, -15.798], [2.276, 3.674, -15.627], [3.432, 5.921, -15.367], [6.541, 10.502, -15.388], [6.375, 1.975, -15.116], [4.525, 11.889, -15.056], [5.208, 6.841, -13.98], [8.639, 10.624, -13.764], [6.877, 8.547, -13.339], [2.87, 3.299, -13.225], [2.963, 1.331, -12.685], [4.89, 0.584, -12.698], [4.782, 11.534, -12.594], [3.4, 7.611, -12.517], [5.904, 5.216, -12.405], [3.289, 9.806, -11.981], [1.412, 3.956, -11.858], [4.413, 3.845, -11.849], [6.103, 10.057, -11.894], [3.085, 6.429, -10.739], [4.545, 12.207, -10.665], [4.584, 0.12, -10.647], [6.082, 6.131, -10.593], [1.478, 3.351, -10.097], [3.041, 9.544, -10.149], [4.496, 3.299, -10.073], [6.074, 9.52, -10.136], [6.049, 2.338, -9.902], [7.594, 8.518, -9.923], [2.969, 2.328, -9.86], [4.567, 8.506, -9.889], [3.036, 0.42, -9.559], [7.636, 6.599, -9.561], [6.076, 0.429, -9.502], [4.559, 6.595, -9.492], [1.55, 4.7, -8.822], [4.526, 4.674, -8.815], [6.086, 10.817, -8.797], [3.026, 10.803, -8.797], [1.506, 0.62, -8.123], [4.557, 0.625, -8.091], [3.038, 6.756, -8.105], [6.075, 6.756, -8.106], [6.08, 4.876, -7.419], [3.037, 4.86, -7.412], [7.59, 10.996, -7.407], [4.558, 10.989, -7.412], [6.081, 2.954, -7.12], [7.592, 9.078, -7.099], [4.557, 9.077, -7.098], [3.039, 2.945, -7.094], [1.52, 1.951, -6.808], [4.562, 1.959, -6.796], [3.035, 8.091, -6.8], [6.075, 8.085, -6.798], [6.07, 11.351, -6.252], [4.56, 5.214, -6.259], [3.04, 11.344, -6.255], [1.519, 5.217, -6.258], [3.038, 7.623, -5.026], [1.518, 1.498, -5.03], [6.076, 7.622, -5.024], [4.56, 1.499, -5.023], [6.076, 10.878, -4.484], [4.557, 4.751, -4.484], [3.038, 10.878, -4.484], [1.519, 4.751, -4.484], [3.038, 3.757, -4.196], [4.557, 9.885, -4.196], [6.076, 3.757, -4.196], [7.596, 9.885, -4.196], [3.038, 1.848, -3.866], [4.557, 7.976, -3.866], [6.076, 1.848, -3.866], [7.596, 7.976, -3.866], [6.076, 12.213, -3.178], [4.557, 6.085, -3.178], [3.038, 12.213, -3.178], [1.519, 6.085, -3.178], [3.038, 8.141, -2.462], [1.519, 2.013, -2.462], [6.076, 8.141, -2.462], [4.557, 2.013, -2.462], [3.038, 6.251, -1.775], [1.519, 0.123, -1.775], [6.076, 6.251, -1.775], [4.557, 0.123, -1.775], [3.038, 4.341, -1.445], [4.557, 10.469, -1.445], [6.076, 4.341, -1.445], [7.596, 10.469, -1.445], [3.038, 9.476, -1.156], [1.519, 3.348, -1.156], [6.076, 9.476, -1.156], [4.557, 3.348, -1.156], [3.038, 0.476, -0.616], [4.557, 6.604, -0.616], [6.076, 0.476, -0.616], [7.596, 6.604, -0.616], [3.038, 9.008, 0.616], [1.519, 2.88, 0.616], [6.076, 9.008, 0.616], [4.557, 2.88, 0.616], [3.038, 0.008, 1.156], [4.557, 6.136, 1.156], [6.076, 0.008, 1.156], [7.596, 6.136, 1.156], [3.038, 5.143, 1.445], [4.557, 11.271, 1.445], [6.076, 5.143, 1.445], [7.596, 11.271, 1.445], [3.038, 3.233, 1.775], [4.557, 9.361, 1.775], [6.076, 3.233, 1.775], [7.596, 9.361, 1.775], [3.038, 1.343, 2.462], [4.557, 7.471, 2.462], [6.076, 1.343, 2.462], [7.596, 7.471, 2.462], [3.038, 9.527, 3.178], [1.519, 3.399, 3.178], [6.076, 9.527, 3.178], [4.557, 3.399, 3.178], [3.038, 7.636, 3.866], [1.519, 1.509, 3.866], [6.076, 7.636, 3.866], [4.557, 1.509, 3.866], [3.038, 5.727, 4.196], [4.557, 11.855, 4.196], [6.076, 5.727, 4.196], [7.596, 11.855, 4.196], [3.038, 10.861, 4.484], [1.519, 4.734, 4.484], [6.076, 10.861, 4.484], [4.557, 4.734, 4.484], [3.04, 1.858, 5.024], [4.561, 7.987, 5.023], [6.076, 1.859, 5.02], [7.596, 7.985, 5.031], [3.04, 10.387, 6.258], [1.529, 4.267, 6.253], [6.084, 10.393, 6.259], [4.566, 4.271, 6.251], [6.08, 1.389, 6.791], [3.043, 1.381, 6.794], [4.571, 7.53, 6.799], [7.605, 7.537, 6.816], [3.049, 6.544, 7.094], [1.521, 0.397, 7.088], [4.564, 0.392, 7.104], [6.09, 6.536, 7.115], [3.048, 4.633, 7.402], [6.093, 4.621, 7.408], [7.601, 10.731, 7.428], [4.563, 10.733, 7.422], [6.081, 2.73, 8.082], [3.054, 2.724, 8.091], [4.575, 8.848, 8.113], [7.598, 8.861, 8.134], [4.563, 4.804, 8.781], [3.077, 10.912, 8.823], [1.563, 4.786, 8.81], [6.056, 10.936, 8.826], [4.592, 2.892, 9.46], [1.593, 2.919, 9.52], [6.08, 9.026, 9.538], [3.058, 9.031, 9.591], [1.514, 1.03, 9.855], [4.567, 0.995, 9.873], [3.002, 7.113, 9.898], [9.128, 12.275, 10.083], [6.117, 7.085, 9.962], [4.537, 6.106, 10.088], [3.024, 0.036, 10.107], [1.544, 6.053, 10.204], [6.105, 3.329, 10.572], [7.59, 9.521, 10.656], [3.152, 3.192, 10.677], [4.588, 9.178, 10.738], [3.009, 11.764, 11.861], [5.973, 11.794, 11.903], [1.626, 5.314, 11.896], [4.58, 5.822, 11.919], [4.935, 7.907, 12.536], [6.303, 3.936, 12.467], [7.531, 10.482, 12.497], [1.528, 2.146, 12.72], [3.345, 3.104, 12.766], [1.402, 0.119, 13.273], [3.11, 5.501, 13.381], [2.071, 7.875, 13.853], [5.087, 3.829, 14.528], [4.265, 1.348, 15.128], [7.169, 5.365, 15.172], [4.311, 9.584, 15.233], [3.345, 11.986, 15.556], [4.324, 6.222, 15.576], [3.056, 3.839, 15.74], [6.352, 7.907, 15.711], [1.146, 2.19, 15.787], [7.398, 10.323, 15.85], [2.273, 7.754, 17.335], [5.3, 11.903, 17.268], [5.169, 3.772, 17.282], [6.248, 6.124, 17.698], [3.27, 10.232, 17.709], [3.244, 2.073, 17.662], [5.272, 8.551, 18.017], [5.262, 0.426, 17.951], [2.182, 4.547, 18.049], [4.273, 6.044, 19.514], [7.32, 10.127, 19.414], [1.182, 2.014, 19.346], [6.295, 4.449, 19.823], [3.272, 8.476, 19.815], [3.227, 0.37, 19.734], [7.326, 6.841, 20.2], [4.272, 10.932, 20.075], [4.218, 2.803, 20.132], [5.318, 8.423, 21.603], [5.252, 0.238, 21.446], [2.204, 4.288, 21.678], [3.28, 6.738, 21.943], [6.298, 10.848, 21.748], [6.223, 2.696, 21.831], [8.447, 9.226, 22.272], [2.181, 1.0, 22.095], [5.305, 5.076, 22.356]]}}, {"contact_face": "(101)", "contact_strains_percent": [-1.8, -3.7], "area_angstrom2": 74.5, "formula": "Co16Ga64O107Sn36", "electron_barrier_eV": 0.54, "hole_barrier_eV": 3.64, "interface_energy_J_per_m2": 0.0, "rough_electron_barriers_at_the_semiconductors_upper_and_lower_faces_from_the_field_in_its_middle_eV": [0.32, 0.76], "k_mesh": [4, 2, 1], "largest_force_eV_per_angstrom": 0.05, "relaxation_settled": true, "thickest_mixed_layer_angstrom": 2.2, "contact_atoms": 52, "contact_atoms_over_3.6_angstrom_from_the_semiconductors": 26, "structure_from_the_learned_potential": {"lattice_angstrom": [[6.077, 0.0, 0.0], [3.038, 12.256, 0.0], [0.461, -4.287, 37.888]], "species": ["Sn", "Sn", "Co", "Co", "Co", "Sn", "Sn", "Sn", "Sn", "Co", "Sn", "Co", "O", "Sn", "Sn", "Sn", "Sn", "Sn", "O", "O", "O", "O", "O", "O", "O", "O", "Ga", "Ga", "Ga", "Ga", "O", "O", "O", "O", "Ga", "Ga", "Ga", "Ga", "O", "O", "O", "O", "O", "O", "O", "O", "Ga", "Ga", "Ga", "Ga", "O", "O", "O", "O", "Ga", "Ga", "Ga", "Ga", "O", "O", "O", "O", "O", "O", "O", "O", "Ga", "Ga", "Ga", "Ga", "O", "O", "O", "O", "Ga", "Ga", "Ga", "Ga", "O", "O", "O", "O", "O", "O", "O", "O", "Ga", "Ga", "Ga", "Ga", "O", "O", "O", "O", "Ga", "Ga", "Ga", "Ga", "O", "O", "O", "O", "O", "O", "O", "O", "Ga", "Ga", "Ga", "Ga", "O", "O", "O", "O", "Ga", "Ga", "Ga", "Ga", "O", "O", "O", "O", "O", "O", "O", "O", "Ga", "Ga", "Ga", "Ga", "O", "O", "O", "O", "Ga", "Ga", "Ga", "Ga", "O", "O", "O", "O", "O", "O", "O", "O", "Ga", "Ga", "Ga", "Ga", "O", "O", "O", "O", "Ga", "Ga", "Ga", "Ga", "O", "O", "O", "O", "O", "O", "O", "O", "Ga", "Ga", "Ga", "Ga", "O", "O", "O", "O", "Ga", "Ga", "Ga", "Ga", "O", "O", "O", "O", "O", "O", "O", "O", "Sn", "Sn", "Sn", "Sn", "Sn", "Sn", "O", "Co", "Co", "O", "Sn", "Sn", "Sn", "Sn", "Co", "Co", "Co", "Sn", "Sn", "Sn", "Sn", "Sn", "Co", "Co", "Co", "Sn", "Sn", "Sn", "Sn", "Sn", "Sn", "Co", "Co", "Co", "Sn", "Sn", "Sn"], "cartesian_positions_angstrom": [[8.248, 11.813, -15.895], [5.09, 7.623, -15.762], [6.311, 5.266, -15.671], [3.285, 1.239, -15.604], [3.092, 9.302, -15.445], [2.19, 3.615, -15.294], [5.285, 2.935, -15.176], [5.072, 11.17, -15.004], [2.118, 6.93, -14.987], [4.149, 5.246, -14.565], [7.756, 10.066, -13.356], [3.635, 2.686, -13.324], [7.51, 6.767, -12.94], [4.599, 8.544, -12.77], [1.7, 1.118, -12.706], [4.85, 0.624, -12.707], [5.936, 5.43, -12.633], [2.955, 5.387, -12.421], [6.164, 9.747, -11.988], [3.136, 9.785, -11.894], [1.375, 4.161, -11.859], [4.382, 3.847, -11.818], [1.595, 0.176, -10.791], [4.614, 0.124, -10.694], [5.977, 6.153, -10.689], [3.031, 6.201, -10.607], [6.128, 9.477, -10.138], [1.474, 3.408, -10.13], [3.04, 9.438, -10.07], [4.523, 3.315, -10.054], [6.075, 2.346, -9.98], [4.594, 8.456, -9.986], [2.97, 2.365, -9.91], [7.604, 8.441, -9.858], [6.14, 0.437, -9.568], [3.063, 0.446, -9.562], [7.539, 6.551, -9.523], [4.545, 6.55, -9.466], [6.092, 10.818, -8.88], [3.066, 10.817, -8.861], [1.495, 4.694, -8.809], [4.546, 4.654, -8.779], [1.52, 0.606, -8.145], [4.559, 0.621, -8.135], [6.065, 6.749, -8.122], [3.04, 6.747, -8.106], [7.602, 11.002, -7.415], [4.562, 10.986, -7.417], [3.033, 4.85, -7.388], [6.068, 4.839, -7.387], [4.558, 9.064, -7.18], [6.075, 2.918, -7.148], [3.034, 2.929, -7.128], [7.6, 9.08, -7.143], [1.518, 1.932, -6.806], [4.553, 1.935, -6.796], [6.081, 8.091, -6.803], [3.038, 8.082, -6.796], [6.077, 11.334, -6.279], [4.556, 5.22, -6.257], [3.044, 11.338, -6.276], [1.512, 5.217, -6.262], [3.039, 7.618, -5.037], [1.518, 1.475, -5.04], [6.076, 7.622, -5.044], [4.557, 1.474, -5.035], [6.076, 10.878, -4.484], [4.557, 4.751, -4.484], [3.038, 10.878, -4.484], [1.519, 4.751, -4.484], [3.038, 3.757, -4.196], [4.557, 9.885, -4.196], [6.076, 3.757, -4.196], [7.596, 9.885, -4.196], [3.038, 1.848, -3.866], [4.557, 7.976, -3.866], [6.076, 1.848, -3.866], [7.596, 7.976, -3.866], [6.076, 12.213, -3.178], [4.557, 6.085, -3.178], [3.038, 12.213, -3.178], [1.519, 6.085, -3.178], [3.038, 8.141, -2.462], [1.519, 2.013, -2.462], [6.076, 8.141, -2.462], [4.557, 2.013, -2.462], [3.038, 6.251, -1.775], [1.519, 0.123, -1.775], [6.076, 6.251, -1.775], [4.557, 0.123, -1.775], [3.038, 4.341, -1.445], [4.557, 10.469, -1.445], [6.076, 4.341, -1.445], [7.596, 10.469, -1.445], [3.038, 9.476, -1.156], [1.519, 3.348, -1.156], [6.076, 9.476, -1.156], [4.557, 3.348, -1.156], [3.038, 0.476, -0.616], [4.557, 6.604, -0.616], [6.076, 0.476, -0.616], [7.596, 6.604, -0.616], [3.038, 9.008, 0.616], [1.519, 2.88, 0.616], [6.076, 9.008, 0.616], [4.557, 2.88, 0.616], [3.038, 0.008, 1.156], [4.557, 6.136, 1.156], [6.076, 0.008, 1.156], [7.596, 6.136, 1.156], [3.038, 5.143, 1.445], [4.557, 11.271, 1.445], [6.076, 5.143, 1.445], [7.596, 11.271, 1.445], [3.038, 3.233, 1.775], [4.557, 9.361, 1.775], [6.076, 3.233, 1.775], [7.596, 9.361, 1.775], [3.038, 1.343, 2.462], [4.557, 7.471, 2.462], [6.076, 1.343, 2.462], [7.596, 7.471, 2.462], [3.038, 9.527, 3.178], [1.519, 3.399, 3.178], [6.076, 9.527, 3.178], [4.557, 3.399, 3.178], [3.038, 7.636, 3.866], [1.519, 1.509, 3.866], [6.076, 7.636, 3.866], [4.557, 1.509, 3.866], [3.038, 5.727, 4.196], [4.557, 11.855, 4.196], [6.076, 5.727, 4.196], [7.596, 11.855, 4.196], [3.038, 10.861, 4.484], [1.519, 4.734, 4.484], [6.076, 10.861, 4.484], [4.557, 4.734, 4.484], [3.036, 1.871, 5.031], [4.558, 8.004, 5.053], [6.078, 1.872, 5.031], [7.597, 8.008, 5.046], [3.037, 10.386, 6.291], [1.522, 4.296, 6.255], [6.07, 10.386, 6.292], [4.562, 4.298, 6.261], [6.075, 1.376, 6.777], [3.038, 1.378, 6.778], [7.601, 7.569, 6.813], [4.562, 7.567, 6.824], [4.556, 0.384, 7.102], [1.518, 0.394, 7.149], [3.042, 6.584, 7.179], [6.082, 6.588, 7.182], [3.042, 4.657, 7.372], [6.083, 4.66, 7.372], [7.591, 10.736, 7.438], [4.551, 10.738, 7.441], [3.04, 2.75, 8.05], [6.089, 2.742, 8.057], [7.595, 8.86, 8.19], [4.549, 8.865, 8.206], [1.522, 4.815, 8.774], [4.573, 4.814, 8.799], [3.023, 10.92, 8.913], [6.072, 10.91, 8.911], [4.58, 2.911, 9.408], [1.537, 2.916, 9.415], [6.038, 9.052, 9.617], [3.006, 9.042, 9.616], [4.562, 1.029, 9.746], [1.545, 1.038, 9.86], [3.055, 7.113, 10.052], [6.056, 7.134, 10.058], [6.081, 0.098, 10.089], [1.512, 6.121, 10.07], [3.064, 0.068, 10.108], [4.565, 6.077, 10.144], [3.074, 3.23, 10.564], [6.094, 3.195, 10.59], [7.556, 9.284, 10.814], [4.496, 9.406, 10.826], [1.52, 5.334, 11.751], [4.63, 5.301, 11.876], [3.026, 12.28, 11.948], [6.123, 12.12, 11.953], [3.07, 4.062, 12.381], [6.177, 3.936, 12.462], [7.334, 8.457, 12.782], [4.455, 8.94, 12.852], [7.692, 11.333, 13.141], [1.583, 0.656, 13.131], [4.333, 10.931, 13.822], [1.805, 2.969, 14.131], [2.901, 7.727, 14.452], [4.553, 0.447, 14.642], [1.848, 5.543, 15.06], [4.407, 2.456, 15.297], [4.912, 10.342, 15.81], [7.863, 9.51, 16.223], [6.512, 3.844, 16.228], [6.734, 12.026, 16.326], [3.89, 8.122, 16.388], [4.859, 5.777, 16.213], [1.691, 1.534, 16.352], [2.631, 4.098, 17.785], [8.778, 12.167, 17.788], [5.856, 8.075, 17.947], [6.674, 5.617, 18.345], [3.63, 1.616, 18.266], [3.711, 9.768, 18.337], [5.63, 3.218, 18.506], [5.733, 11.426, 18.623], [2.662, 7.275, 18.51], [1.648, 1.713, 19.955], [7.759, 9.866, 19.962], [4.676, 5.773, 20.033], [3.674, 3.41, 20.198], [3.69, 11.55, 20.235], [6.709, 7.375, 20.358], [4.651, 0.894, 20.636], [4.758, 9.15, 20.721], [1.59, 4.936, 20.714]]}, "structure_relaxed_in_r2scan": {"lattice_angstrom": [[6.077, 0.0, 0.0], [3.038, 12.256, 0.0], [0.295, -4.342, 37.904]], "species": ["Sn", "Sn", "Co", "Co", "Co", "Sn", "Sn", "Sn", "Sn", "Co", "Sn", "Co", "O", "Sn", "Sn", "Sn", "Sn", "Sn", "O", "O", "O", "O", "O", "O", "O", "O", "Ga", "Ga", "Ga", "Ga", "O", "O", "O", "O", "Ga", "Ga", "Ga", "Ga", "O", "O", "O", "O", "O", "O", "O", "O", "Ga", "Ga", "Ga", "Ga", "O", "O", "O", "O", "Ga", "Ga", "Ga", "Ga", "O", "O", "O", "O", "O", "O", "O", "O", "Ga", "Ga", "Ga", "Ga", "O", "O", "O", "O", "Ga", "Ga", "Ga", "Ga", "O", "O", "O", "O", "O", "O", "O", "O", "Ga", "Ga", "Ga", "Ga", "O", "O", "O", "O", "Ga", "Ga", "Ga", "Ga", "O", "O", "O", "O", "O", "O", "O", "O", "Ga", "Ga", "Ga", "Ga", "O", "O", "O", "O", "Ga", "Ga", "Ga", "Ga", "O", "O", "O", "O", "O", "O", "O", "O", "Ga", "Ga", "Ga", "Ga", "O", "O", "O", "O", "Ga", "Ga", "Ga", "Ga", "O", "O", "O", "O", "O", "O", "O", "O", "Ga", "Ga", "Ga", "Ga", "O", "O", "O", "O", "Ga", "Ga", "Ga", "Ga", "O", "O", "O", "O", "O", "O", "O", "O", "Ga", "Ga", "Ga", "Ga", "O", "O", "O", "O", "Ga", "Ga", "Ga", "Ga", "O", "O", "O", "O", "O", "O", "O", "O", "Sn", "Sn", "Sn", "Sn", "Sn", "Sn", "O", "Co", "Co", "O", "Sn", "Sn", "Sn", "Sn", "Co", "Co", "Co", "Sn", "Sn", "Sn", "Sn", "Sn", "Co", "Co", "Co", "Sn", "Sn", "Sn", "Sn", "Sn", "Sn", "Co", "Co", "Co", "Sn", "Sn", "Sn"], "cartesian_positions_angstrom": [[8.355, 11.835, -15.871], [5.147, 7.579, -15.797], [6.401, 5.328, -15.748], [3.418, 1.326, -15.573], [3.227, 9.3, -15.365], [2.277, 3.671, -15.363], [5.401, 3.026, -15.147], [5.172, 11.239, -14.986], [2.182, 6.94, -14.98], [4.206, 5.251, -14.508], [7.732, 10.071, -13.352], [3.694, 2.732, -13.325], [7.54, 6.776, -12.911], [4.53, 8.616, -12.868], [1.756, 1.11, -12.797], [4.919, 0.663, -12.77], [5.916, 5.534, -12.604], [2.947, 5.361, -12.41], [6.124, 9.759, -11.984], [3.094, 9.797, -11.866], [1.341, 4.193, -11.822], [4.38, 3.856, -11.773], [1.601, 0.208, -10.792], [4.624, 0.168, -10.713], [5.974, 6.194, -10.639], [3.02, 6.196, -10.585], [6.093, 9.465, -10.154], [1.47, 3.41, -10.128], [3.015, 9.438, -10.064], [4.518, 3.311, -10.032], [6.073, 2.362, -9.91], [4.561, 8.471, -9.89], [2.963, 2.38, -9.847], [7.578, 8.45, -9.816], [6.154, 0.441, -9.599], [3.073, 0.449, -9.594], [7.531, 6.558, -9.523], [4.527, 6.568, -9.455], [6.088, 10.82, -8.875], [3.054, 10.827, -8.846], [1.489, 4.694, -8.779], [4.541, 4.66, -8.751], [1.516, 0.607, -8.132], [4.55, 0.626, -8.129], [6.058, 6.75, -8.088], [3.035, 6.752, -8.078], [7.598, 11.018, -7.434], [4.562, 11.003, -7.43], [3.026, 4.858, -7.393], [6.064, 4.851, -7.39], [4.557, 9.089, -7.115], [6.07, 2.932, -7.093], [3.028, 2.941, -7.074], [7.6, 9.1, -7.096], [1.513, 1.933, -6.814], [4.548, 1.937, -6.803], [6.081, 8.104, -6.803], [3.038, 8.098, -6.794], [6.077, 11.341, -6.266], [4.551, 5.226, -6.24], [3.04, 11.344, -6.263], [1.51, 5.224, -6.245], [3.038, 7.631, -5.021], [1.518, 1.489, -5.026], [6.077, 7.635, -5.027], [4.556, 1.488, -5.021], [6.076, 10.878, -4.484], [4.557, 4.751, -4.484], [3.038, 10.878, -4.484], [1.519, 4.751, -4.484], [3.038, 3.757, -4.196], [4.557, 9.885, -4.196], [6.076, 3.757, -4.196], [7.596, 9.885, -4.196], [3.038, 1.848, -3.866], [4.557, 7.976, -3.866], [6.076, 1.848, -3.866], [7.596, 7.976, -3.866], [6.076, 12.213, -3.178], [4.557, 6.085, -3.178], [3.038, 12.213, -3.178], [1.519, 6.085, -3.178], [3.038, 8.141, -2.462], [1.519, 2.013, -2.462], [6.076, 8.141, -2.462], [4.557, 2.013, -2.462], [3.038, 6.251, -1.775], [1.519, 0.123, -1.775], [6.076, 6.251, -1.775], [4.557, 0.123, -1.775], [3.038, 4.341, -1.445], [4.557, 10.469, -1.445], [6.076, 4.341, -1.445], [7.596, 10.469, -1.445], [3.038, 9.476, -1.156], [1.519, 3.348, -1.156], [6.076, 9.476, -1.156], [4.557, 3.348, -1.156], [3.038, 0.476, -0.616], [4.557, 6.604, -0.616], [6.076, 0.476, -0.616], [7.596, 6.604, -0.616], [3.038, 9.008, 0.616], [1.519, 2.88, 0.616], [6.076, 9.008, 0.616], [4.557, 2.88, 0.616], [3.038, 0.008, 1.156], [4.557, 6.136, 1.156], [6.076, 0.008, 1.156], [7.596, 6.136, 1.156], [3.038, 5.143, 1.445], [4.557, 11.271, 1.445], [6.076, 5.143, 1.445], [7.596, 11.271, 1.445], [3.038, 3.233, 1.775], [4.557, 9.361, 1.775], [6.076, 3.233, 1.775], [7.596, 9.361, 1.775], [3.038, 1.343, 2.462], [4.557, 7.471, 2.462], [6.076, 1.343, 2.462], [7.596, 7.471, 2.462], [3.038, 9.527, 3.178], [1.519, 3.399, 3.178], [6.076, 9.527, 3.178], [4.557, 3.399, 3.178], [3.038, 7.636, 3.866], [1.519, 1.509, 3.866], [6.076, 7.636, 3.866], [4.557, 1.509, 3.866], [3.038, 5.727, 4.196], [4.557, 11.855, 4.196], [6.076, 5.727, 4.196], [7.596, 11.855, 4.196], [3.038, 10.861, 4.484], [1.519, 4.734, 4.484], [6.076, 10.861, 4.484], [4.557, 4.734, 4.484], [3.037, 1.858, 5.02], [4.559, 7.994, 5.037], [6.078, 1.859, 5.02], [7.597, 7.996, 5.031], [3.042, 10.386, 6.276], [1.529, 4.293, 6.244], [6.073, 10.387, 6.277], [4.569, 4.294, 6.248], [6.075, 1.375, 6.783], [3.039, 1.376, 6.785], [7.606, 7.567, 6.815], [4.567, 7.566, 6.825], [4.556, 0.376, 7.063], [1.519, 0.386, 7.1], [3.048, 6.573, 7.124], [6.087, 6.576, 7.129], [3.051, 4.65, 7.385], [6.09, 4.651, 7.386], [7.596, 10.73, 7.446], [4.555, 10.734, 7.45], [3.05, 2.75, 8.038], [6.095, 2.743, 8.043], [7.604, 8.866, 8.162], [4.556, 8.867, 8.185], [1.532, 4.816, 8.759], [4.584, 4.821, 8.778], [3.034, 10.926, 8.888], [6.075, 10.914, 8.885], [4.597, 2.912, 9.43], [1.559, 2.918, 9.438], [6.037, 9.055, 9.626], [3.006, 9.039, 9.621], [4.572, 1.019, 9.716], [1.564, 1.03, 9.81], [3.054, 7.106, 9.985], [6.077, 7.128, 9.999], [6.098, 0.103, 10.088], [1.523, 6.106, 10.093], [3.078, 0.063, 10.111], [4.573, 6.092, 10.144], [3.094, 3.237, 10.56], [6.116, 3.183, 10.579], [7.56, 9.3, 10.777], [4.495, 9.374, 10.809], [1.545, 5.299, 11.745], [4.654, 5.325, 11.839], [3.036, 12.289, 11.931], [6.134, 12.083, 11.936], [3.132, 4.057, 12.418], [6.192, 3.91, 12.485], [7.327, 8.471, 12.776], [4.494, 8.911, 12.868], [7.73, 11.325, 13.148], [1.615, 0.622, 13.15], [4.28, 10.911, 13.803], [1.858, 2.941, 14.13], [2.895, 7.796, 14.418], [4.498, 0.433, 14.619], [1.906, 5.572, 15.049], [4.381, 2.424, 15.423], [4.807, 10.231, 15.827], [7.794, 9.418, 16.265], [6.556, 3.843, 16.193], [6.667, 11.886, 16.261], [3.815, 7.968, 16.401], [4.903, 5.702, 16.244], [1.636, 1.5, 16.324], [2.592, 4.101, 17.746], [8.703, 12.136, 17.755], [5.794, 8.017, 17.962], [6.625, 5.576, 18.434], [3.597, 1.601, 18.159], [3.628, 9.746, 18.298], [5.604, 3.176, 18.445], [5.667, 11.392, 18.57], [2.607, 7.231, 18.563], [1.602, 1.677, 19.905], [7.708, 9.835, 19.991], [4.632, 5.7, 20.098], [3.624, 3.341, 20.144], [3.634, 11.497, 20.237], [6.649, 7.333, 20.42], [4.576, 0.844, 20.617], [4.723, 9.13, 20.712], [1.565, 4.865, 20.767]]}}, {"contact_face": "(301)", "contact_strains_percent": [6.3, -4.7], "area_angstrom2": 55.9, "formula": "Co12Ga48O80Sn28", "electron_barrier_eV": 0.53, "hole_barrier_eV": 3.65, "interface_energy_J_per_m2": -0.11, "rough_electron_barriers_at_the_semiconductors_upper_and_lower_faces_from_the_field_in_its_middle_eV": [0.46, 0.61], "k_mesh": [4, 4, 1], "largest_force_eV_per_angstrom": 0.039, "relaxation_settled": true, "thickest_mixed_layer_angstrom": 1.5, "contact_atoms": 40, "contact_atoms_over_3.6_angstrom_from_the_semiconductors": 22, "structure_from_the_learned_potential": {"lattice_angstrom": [[1.519, 6.128, 0.0], [-9.115, 0.0, 0.0], [0.927, 0.363, 38.478]], "species": ["Sn", "Sn", "Co", "Sn", "Sn", "Co", "Co", "Sn", "O", "Sn", "Sn", "Sn", "O", "O", "O", "O", "O", "O", "Ga", "Ga", "Ga", "O", "O", "O", "Ga", "Ga", "Ga", "O", "O", "O", "O", "O", "O", "Ga", "Ga", "Ga", "O", "O", "O", "Ga", "Ga", "Ga", "O", "O", "O", "O", "O", "O", "Ga", "Ga", "Ga", "O", "O", "O", "Ga", "Ga", "Ga", "O", "O", "O", "O", "O", "O", "Ga", "Ga", "Ga", "O", "O", "O", "Ga", "Ga", "Ga", "O", "O", "O", "O", "O", "O", "Ga", "Ga", "Ga", "O", "O", "O", "Ga", "Ga", "Ga", "O", "O", "O", "O", "O", "O", "Ga", "Ga", "Ga", "O", "O", "O", "Ga", "Ga", "Ga", "O", "O", "O", "O", "O", "O", "Ga", "Ga", "Ga", "O", "O", "O", "Ga", "Ga", "Ga", "O", "O", "O", "O", "O", "O", "Ga", "Ga", "Ga", "O", "O", "O", "Ga", "Ga", "Ga", "O", "O", "O", "O", "O", "O", "Sn", "Sn", "Sn", "Sn", "O", "Co", "Sn", "Sn", "Co", "Sn", "Sn", "Co", "Sn", "Sn", "Co", "Sn", "Sn", "Co", "Sn", "Sn", "Co", "Sn", "Sn", "Co", "Sn", "Sn", "Co", "Sn", "Sn", "Co"], "cartesian_positions_angstrom": [[-0.492, 5.793, -15.763], [-7.074, 3.813, -15.699], [-4.928, 5.244, -15.469], [-0.775, 2.557, -14.823], [-3.879, 3.01, -14.744], [-4.282, 0.497, -14.557], [-8.892, -0.006, -14.42], [-6.646, 1.393, -14.018], [-3.036, 0.631, -13.052], [0.063, 5.562, -12.544], [-6.156, 5.173, -12.437], [-3.04, 5.418, -12.434], [-1.468, 4.189, -11.919], [-4.559, 4.042, -11.832], [-7.664, 3.987, -11.787], [-7.599, 0.072, -10.688], [-1.492, 0.115, -10.661], [-4.587, 0.109, -10.623], [-1.499, 3.382, -10.206], [-4.555, 3.316, -10.089], [-7.612, 3.321, -10.068], [-3.01, 2.36, -10.009], [-0.022, 2.335, -9.959], [-6.082, 2.33, -9.944], [0.002, 0.443, -9.506], [-3.025, 0.461, -9.513], [-6.098, 0.435, -9.49], [-1.514, 4.679, -8.856], [-4.567, 4.664, -8.812], [-7.593, 4.674, -8.799], [-7.599, 0.625, -8.132], [-1.524, 0.621, -8.126], [-4.551, 0.624, -8.124], [-3.035, 4.844, -7.421], [-0.002, 4.846, -7.414], [-6.08, 4.839, -7.396], [-3.042, 2.926, -7.159], [0.003, 2.927, -7.146], [-6.078, 2.921, -7.138], [-1.52, 1.95, -6.803], [-7.598, 1.942, -6.79], [-4.556, 1.941, -6.792], [-1.521, 5.2, -6.275], [-7.598, 5.218, -6.264], [-4.556, 5.213, -6.269], [-4.556, 1.479, -5.032], [-1.521, 1.487, -5.039], [-7.596, 1.477, -5.032], [-1.519, 4.751, -4.484], [-7.596, 4.751, -4.484], [-4.557, 4.751, -4.484], [-3.038, 3.757, -4.196], [0.0, 3.757, -4.196], [-6.076, 3.757, -4.196], [-3.038, 1.848, -3.866], [0.0, 1.848, -3.866], [-6.076, 1.848, -3.866], [-1.519, 6.085, -3.178], [-7.596, 6.085, -3.178], [-4.557, 6.085, -3.178], [-4.557, 2.013, -2.462], [-1.519, 2.013, -2.462], [-7.596, 2.013, -2.462], [-4.557, 0.123, -1.775], [-1.519, 0.123, -1.775], [-7.596, 0.123, -1.775], [-3.038, 4.341, -1.445], [0.0, 4.341, -1.445], [-6.076, 4.341, -1.445], [-4.557, 3.348, -1.156], [-1.519, 3.348, -1.156], [-7.596, 3.348, -1.156], [-3.038, 0.476, -0.616], [0.0, 0.476, -0.616], [-6.076, 0.476, -0.616], [-4.557, 2.88, 0.616], [-1.519, 2.88, 0.616], [-7.596, 2.88, 0.616], [-3.038, 0.008, 1.156], [0.0, 0.008, 1.156], [-6.076, 0.008, 1.156], [-3.038, 5.143, 1.445], [0.0, 5.143, 1.445], [-6.076, 5.143, 1.445], [-3.038, 3.233, 1.775], [0.0, 3.233, 1.775], [-6.076, 3.233, 1.775], [-3.038, 1.343, 2.462], [0.0, 1.343, 2.462], [-6.076, 1.343, 2.462], [-4.557, 3.399, 3.178], [-1.519, 3.399, 3.178], [-7.596, 3.399, 3.178], [-4.557, 1.509, 3.866], [-1.519, 1.509, 3.866], [-7.596, 1.509, 3.866], [-3.038, 5.727, 4.196], [0.0, 5.727, 4.196], [-6.076, 5.727, 4.196], [-4.557, 4.734, 4.484], [-1.519, 4.734, 4.484], [-7.596, 4.734, 4.484], [-3.039, 1.876, 5.035], [0.002, 1.882, 5.039], [-6.078, 1.868, 5.042], [-4.556, 4.272, 6.263], [-1.518, 4.269, 6.271], [-7.597, 4.28, 6.279], [-3.037, 1.408, 6.794], [0.002, 1.412, 6.798], [-6.076, 1.394, 6.801], [-1.515, 0.417, 7.116], [-4.552, 0.414, 7.145], [-7.603, 0.415, 7.15], [-6.07, 4.624, 7.399], [-0.006, 4.635, 7.408], [-3.04, 4.624, 7.404], [-6.083, 2.74, 8.111], [-3.042, 2.744, 8.108], [0.01, 2.74, 8.136], [-4.566, 4.801, 8.82], [-1.491, 4.788, 8.852], [-7.623, 4.775, 8.885], [-4.575, 2.915, 9.488], [-1.506, 2.909, 9.51], [-7.599, 2.9, 9.529], [-1.532, 1.014, 9.812], [-7.575, 1.002, 9.909], [-4.55, 1.024, 9.912], [1.514, 6.154, 10.087], [-3.028, 0.04, 10.099], [-4.548, 6.117, 10.135], [-3.03, 3.273, 10.646], [-6.089, 3.24, 10.694], [-0.023, 3.05, 10.809], [-1.433, 5.522, 11.859], [-4.46, 5.64, 11.892], [1.467, 6.165, 11.942], [-3.052, 4.322, 12.358], [0.311, 2.008, 12.558], [-5.777, 2.574, 12.652], [0.047, 5.422, 13.346], [-1.176, 1.272, 13.888], [-7.838, 3.496, 14.393], [-5.843, 5.087, 14.855], [-3.335, 3.253, 14.964], [-1.182, 4.47, 15.518], [-6.333, 1.747, 15.766], [-0.316, 2.003, 15.747], [-3.822, 5.406, 16.399], [-3.194, 0.664, 16.538], [0.943, 4.842, 16.81], [-7.729, 0.216, 17.386], [-2.058, 3.706, 17.84], [-5.129, 3.651, 17.784], [-1.094, 1.133, 18.04], [-8.008, 2.536, 18.717], [-5.476, 0.499, 18.72], [-3.374, 1.964, 19.26], [-6.853, 5.461, 19.749], [-0.77, 5.552, 19.699], [-5.804, 2.851, 20.189], [-3.751, 4.337, 20.703], [-1.219, 2.366, 20.727], [0.921, 3.776, 21.147], [-4.137, 1.141, 21.586], [-7.215, 1.216, 21.67], [-1.524, 4.667, 22.068]]}, "structure_relaxed_in_r2scan": {"lattice_angstrom": [[1.519, 6.128, 0.0], [-9.115, 0.0, 0.0], [0.872, 0.27, 38.561]], "species": ["Sn", "Sn", "Co", "Sn", "Sn", "Co", "Co", "Sn", "O", "Sn", "Sn", "Sn", "O", "O", "O", "O", "O", "O", "Ga", "Ga", "Ga", "O", "O", "O", "Ga", "Ga", "Ga", "O", "O", "O", "O", "O", "O", "Ga", "Ga", "Ga", "O", "O", "O", "Ga", "Ga", "Ga", "O", "O", "O", "O", "O", "O", "Ga", "Ga", "Ga", "O", "O", "O", "Ga", "Ga", "Ga", "O", "O", "O", "O", "O", "O", "Ga", "Ga", "Ga", "O", "O", "O", "Ga", "Ga", "Ga", "O", "O", "O", "O", "O", "O", "Ga", "Ga", "Ga", "O", "O", "O", "Ga", "Ga", "Ga", "O", "O", "O", "O", "O", "O", "Ga", "Ga", "Ga", "O", "O", "O", "Ga", "Ga", "Ga", "O", "O", "O", "O", "O", "O", "Ga", "Ga", "Ga", "O", "O", "O", "Ga", "Ga", "Ga", "O", "O", "O", "O", "O", "O", "Ga", "Ga", "Ga", "O", "O", "O", "Ga", "Ga", "Ga", "O", "O", "O", "O", "O", "O", "Sn", "Sn", "Sn", "Sn", "O", "Co", "Sn", "Sn", "Co", "Sn", "Sn", "Co", "Sn", "Sn", "Co", "Sn", "Sn", "Co", "Sn", "Sn", "Co", "Sn", "Sn", "Co", "Sn", "Sn", "Co", "Sn", "Sn", "Co"], "cartesian_positions_angstrom": [[-0.469, 5.825, -15.778], [-7.025, 3.883, -15.748], [-4.883, 5.294, -15.562], [-0.774, 2.585, -14.905], [-3.879, 3.061, -14.814], [-4.262, 0.562, -14.521], [-8.86, 0.01, -14.422], [-6.655, 1.445, -14.047], [-3.039, 0.676, -13.007], [0.059, 5.593, -12.57], [-6.158, 5.2, -12.466], [-3.049, 5.421, -12.463], [-1.468, 4.213, -11.897], [-4.589, 4.064, -11.793], [-7.65, 4.01, -11.771], [-7.601, 0.083, -10.666], [-1.491, 0.129, -10.655], [-4.586, 0.093, -10.617], [-1.504, 3.391, -10.214], [-4.567, 3.322, -10.087], [-7.61, 3.324, -10.079], [-3.016, 2.374, -9.974], [-0.027, 2.352, -9.925], [-6.085, 2.33, -9.896], [0.002, 0.45, -9.518], [-3.026, 0.465, -9.539], [-6.097, 0.432, -9.506], [-1.514, 4.681, -8.836], [-4.567, 4.664, -8.786], [-7.595, 4.672, -8.783], [-7.603, 0.628, -8.114], [-1.525, 0.625, -8.114], [-4.55, 0.627, -8.112], [-3.034, 4.857, -7.429], [-0.003, 4.856, -7.427], [-6.081, 4.852, -7.404], [-3.042, 2.94, -7.117], [0.002, 2.94, -7.104], [-6.077, 2.936, -7.091], [-1.521, 1.955, -6.807], [-7.598, 1.95, -6.793], [-4.556, 1.946, -6.796], [-1.52, 5.204, -6.262], [-7.599, 5.221, -6.252], [-4.556, 5.219, -6.255], [-4.556, 1.493, -5.021], [-1.521, 1.499, -5.028], [-7.596, 1.491, -5.021], [-1.519, 4.751, -4.484], [-7.596, 4.751, -4.484], [-4.557, 4.751, -4.484], [-3.038, 3.757, -4.196], [0.0, 3.757, -4.196], [-6.076, 3.757, -4.196], [-3.038, 1.848, -3.866], [0.0, 1.848, -3.866], [-6.076, 1.848, -3.866], [-1.519, 6.085, -3.178], [-7.596, 6.085, -3.178], [-4.557, 6.085, -3.178], [-4.557, 2.013, -2.462], [-1.519, 2.013, -2.462], [-7.596, 2.013, -2.462], [-4.557, 0.123, -1.775], [-1.519, 0.123, -1.775], [-7.596, 0.123, -1.775], [-3.038, 4.341, -1.445], [0.0, 4.341, -1.445], [-6.076, 4.341, -1.445], [-4.557, 3.348, -1.156], [-1.519, 3.348, -1.156], [-7.596, 3.348, -1.156], [-3.038, 0.476, -0.616], [0.0, 0.476, -0.616], [-6.076, 0.476, -0.616], [-4.557, 2.88, 0.616], [-1.519, 2.88, 0.616], [-7.596, 2.88, 0.616], [-3.038, 0.008, 1.156], [0.0, 0.008, 1.156], [-6.076, 0.008, 1.156], [-3.038, 5.143, 1.445], [0.0, 5.143, 1.445], [-6.076, 5.143, 1.445], [-3.038, 3.233, 1.775], [0.0, 3.233, 1.775], [-6.076, 3.233, 1.775], [-3.038, 1.343, 2.462], [0.0, 1.343, 2.462], [-6.076, 1.343, 2.462], [-4.557, 3.399, 3.178], [-1.519, 3.399, 3.178], [-7.596, 3.399, 3.178], [-4.557, 1.509, 3.866], [-1.519, 1.509, 3.866], [-7.596, 1.509, 3.866], [-3.038, 5.727, 4.196], [0.0, 5.727, 4.196], [-6.076, 5.727, 4.196], [-4.557, 4.734, 4.484], [-1.519, 4.734, 4.484], [-7.596, 4.734, 4.484], [-3.039, 1.861, 5.023], [0.002, 1.867, 5.026], [-6.078, 1.857, 5.029], [-4.557, 4.265, 6.25], [-1.517, 4.267, 6.256], [-7.594, 4.28, 6.268], [-3.038, 1.399, 6.798], [0.001, 1.404, 6.8], [-6.078, 1.392, 6.804], [-1.516, 0.403, 7.074], [-4.555, 0.4, 7.095], [-7.601, 0.402, 7.106], [-6.067, 4.615, 7.411], [-0.003, 4.624, 7.416], [-3.039, 4.614, 7.41], [-6.082, 2.738, 8.098], [-3.04, 2.741, 8.091], [0.014, 2.74, 8.11], [-4.565, 4.797, 8.801], [-1.492, 4.788, 8.826], [-7.617, 4.774, 8.875], [-4.574, 2.913, 9.515], [-1.511, 2.902, 9.503], [-7.591, 2.896, 9.544], [-1.526, 1.003, 9.764], [-7.571, 0.99, 9.857], [-4.534, 1.012, 9.847], [1.52, 6.154, 10.099], [-3.016, 0.036, 10.102], [-4.537, 6.128, 10.122], [-3.025, 3.273, 10.631], [-6.083, 3.2, 10.698], [-0.028, 3.038, 10.762], [-1.417, 5.52, 11.839], [-4.446, 5.636, 11.857], [1.459, 6.193, 11.94], [-3.038, 4.333, 12.367], [0.241, 2.034, 12.571], [-5.789, 2.6, 12.736], [0.04, 5.419, 13.402], [-1.241, 1.301, 13.866], [-7.763, 3.415, 14.288], [-5.85, 5.007, 14.924], [-3.272, 3.252, 14.951], [-1.163, 4.481, 15.56], [-6.343, 1.645, 15.76], [-0.28, 2.025, 15.763], [-3.815, 5.357, 16.422], [-3.207, 0.658, 16.519], [0.92, 4.838, 16.86], [-7.744, 0.172, 17.427], [-2.064, 3.671, 17.851], [-5.139, 3.625, 17.81], [-1.11, 1.121, 18.027], [-8.014, 2.485, 18.731], [-5.476, 0.476, 18.741], [-3.372, 1.927, 19.333], [-6.842, 5.421, 19.788], [-0.797, 5.559, 19.739], [-5.843, 2.843, 20.225], [-3.768, 4.308, 20.712], [-1.228, 2.365, 20.774], [0.9, 3.774, 21.198], [-4.144, 1.107, 21.652], [-7.215, 1.165, 21.716], [-1.572, 4.658, 22.109]]}}], "notes_on_the_results": {"known_limit": "This design's search didn't favour stoichiometric faces.", "notes": ["in cells 1, 2, 3 and 4 one or more of the contact's atoms have at least four O neighbours, as in their oxide, which the mixed layer's thickness can miss; the barrier is that of this reacted interface", "in cells 1, 2, 3 and 4 the two interfaces together hold much more O than the semiconductor's formula gives, as the search could add and remove atoms; a real contact with less O to draw on could have another barrier", "the chemical potentials given are in the middle of the range that the two crystals allow; the search could add or remove atoms at those, as if from a reservoir, and the interface energy includes what that gained; had the two crystals been their only source, with pure elements left over, the same cells would give about 1.9 J/m², or less if those elements reacted in turn", "in 1 of its 4 cells the two crystals have mixed, so the interface isn't abrupt: the barrier there is that of the mixed layer found, and not of the contact's own crystal and face, and the interface energy includes the heat of that reaction, as far as this thin cell and short search let it go", "the valence edge is the highest level on the k-mesh, without spin–orbit coupling, so the gap and the hole barrier may be a little over this method's converged values"]}, "run_times": ["structure search with the learned potential PET-MAD, 6 runs (168 to 236 atoms): 922 to 1,216 s each on 16 vCPUs (AMD EPYC).", "r²SCAN relaxation, 4 runs (168 to 236 atoms): 274 to 524 s each on 16 vCPUs (AMD EPYC, Intel Xeon).", "r²SCAN single point (236 atoms): 2,454 s on 16 vCPUs (AMD EPYC).", "r²SCAN single point, 3 runs (168 to 232 atoms): 186 to 294 s each on 16 vCPUs (AMD EPYC)."]}